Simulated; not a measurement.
{"material": "GdB₆ on In₂AsP(001)", "family": "metallic compounds on III–V and II–VI semiconductors", "design": {"semiconductor": "In2AsP", "face": "(001)", "contact": "GdB6"}, "name": "GdB₆ on In₂AsP(001)", "semiconductor": "In2AsP", "semiconductor_face": "(001)", "contact": "GdB6", "contact_structure": "relaxed from COD 1009053", "contact_space_group": "Pm-3m", "spin": "none, so any magnetic order is left out", "terminating_element": null, "segregated_element": null, "method": "Periodic cells of alternating semiconductor and contact, each with two interfaces and its own orientation of the contact, which takes the strain. The learned potential PET-MAD chose each cell's endings and arrangement. Our DFT code then relaxed all but the semiconductor's middle in r²SCAN (PAW, 480 eV). A barrier joins r²SCAN's Fermi level to the bulk's HSE06 band edges through the electrostatic potential in that middle, with spin–orbit coupling in the valence edge. It and the interface energy are means of the cell's two interfaces. The interface energy is against the bulk semiconductor and the strained contact, whose strain energy is the learned potential's, at the chemical potentials given, which are in the middle of any range that is left free, and against the pure element for any added atoms. That with no reservoir has each cell at the potentials that favour it least, of those that the two crystals allow with the difference between the two mixed elements held as given. A relaxation has settled once its forces are under 0.12 eV/Å and the next step promises under 0.03 eV, or once they are under 0.35 eV/Å and two steps have gained under 0.03 eV.", "check_against_measurements": {"summary": "This method failed its comparison with measurements on such contacts. Against 47 published barriers of cleanly laid contacts on III–V crystals, nearly all pure metals and two on an antimony-covered face, it was 0.30 eV off (root mean square), and 0.19 eV too low on average. The difference between two contacts on one crystal was 0.22 eV off, which is worse than the 0.17 eV of predicting none, though the difference between two semiconductors under one metal did beat that. These compounds, the ordered alloys and interface energies are unchecked. So these values are this method's, and aren't known to be a real contact's.", "properties": {}}, "known_limit": "Where our DFT code holds a lanthanide's 4f shell in the core, it uses pslibrary's PAW files with an added f projector. That projector was set by agreement with VASP, so a repeat in VASP isn't wholly independent.", "notes": ["arsenic's chemical potential is against its layers as r²SCAN relaxed them, which lie much further apart than in grey arsenic", "the 4f electrons of Gd are held in the core, as for a trivalent atom", "every interface is clean and at 0 K; the search lets the outer 3 to 4 Å of each crystal mix, which for a reactive metal can take up most or all of the contact, as that may be only 11 Å thick", "the search is short and can miss the lowest arrangement, and the barriers have no image lowering or band bending", "the k-mesh is shifted to leave out the zone's centre, so states at a band's very edge aren't sampled; a negative barrier means that the Fermi level lies in the band, and its size is rough", "VASP supplied the band edges' small steps from the k-mesh to the true extrema, and the spin–orbit shift", "the learned potential was given Y in place of Gd", "the two mixed elements' chemical potentials differ as the energies of formation of InAs and InP do, or as nearly as the contact allows", "In₂AsP is an ordered crystal, which stands for the alloy with equal parts"], "caution": "Some of these results are doubtful; see the notes after them.", "electron_barrier_eV": -0.29, "hole_barrier_eV": 1.04, "hse06_band_gap_eV": 0.75, "interface_energy_J_per_m2": 0.31, "interface_energy_with_no_reservoir_J_per_m2": 1.34, "values_are": "means over the cells", "cells_without_a_result": 0, "barrier_standard_error_eV": 0.11, "barrier_standard_error_is": "from the difference between a cell's two interfaces", "chemical_potentials_against_the_elements_eV": {"In": -0.37, "As": -0.39, "P": -0.37, "Gd": -1.75, "B": -0.29}, "cells": [{"contact_face": "(100)", "contact_strains_percent": [3.8, 3.7], "area_angstrom2": 36.1, "formula": "As10B36Gd8In18P10", "electron_barrier_eV": -0.27, "hole_barrier_eV": 1.02, "interface_energy_J_per_m2": 0.22, "rough_electron_barriers_at_the_semiconductors_upper_and_lower_faces_from_the_field_in_its_middle_eV": [-0.19, -0.34], "k_mesh": [4, 4, 1], "largest_force_eV_per_angstrom": 0.069, "relaxation_settled": true, "thickest_mixed_layer_angstrom": 0.0, "contact_atoms": 44, "contact_atoms_over_3.6_angstrom_from_the_semiconductors": 22, "structure_from_the_learned_potential": {"lattice_angstrom": [[4.247, 4.248, 0.0], [-4.247, 4.248, 0.0], [-1.95, 1.639, 41.53]], "species": ["B", "B", "B", "B", "B", "B", "B", "B", "B", "B", "B", "B", "Gd", "Gd", "P", "P", "In", "In", "As", "As", "In", "In", "P", "P", "In", "In", "As", "As", "In", "In", "P", "P", "In", "In", "As", "As", "In", "In", "P", "P", "In", "In", "As", "As", "In", "In", "P", "P", "In", "In", "As", "As", "Gd", "Gd", "B", "B", "B", "B", "B", "B", "B", "B", "B", "B", "B", "B", "Gd", "Gd", "B", "B", "B", "B", "B", "B", "B", "B", "B", "B", "B", "B", "Gd", "Gd"], "cartesian_positions_angstrom": [[0.199, 2.676, -17.888], [0.2, 6.923, -17.889], [0.202, 5.592, -16.729], [0.203, 1.344, -16.729], [-1.077, 6.891, -16.685], [1.468, 2.641, -16.682], [1.468, 6.887, -16.681], [-1.078, 2.642, -16.684], [0.205, 8.14, -16.638], [0.204, 3.892, -16.638], [0.183, 6.793, -15.423], [0.184, 2.545, -15.424], [2.352, 4.886, -15.16], [-1.895, 4.89, -15.159], [0.358, 2.065, -13.55], [0.357, 6.313, -13.55], [-0.053, 8.376, -12.033], [-0.053, 4.128, -12.032], [2.083, 4.267, -10.508], [-2.165, 4.267, -10.508], [2.124, 2.143, -8.914], [2.124, 6.391, -8.914], [0.0, 6.372, -7.501], [0.0, 2.124, -7.501], [0.0, 0.0, -6.048], [0.0, 4.248, -6.048], [2.124, 4.248, -4.501], [-2.124, 4.248, -4.501], [2.124, 2.124, -2.952], [2.124, 6.372, -2.952], [0.0, 6.372, -1.5], [0.0, 2.124, -1.5], [0.0, 0.0, -0.047], [0.0, 4.248, -0.047], [2.124, 4.248, 1.5], [-2.124, 4.248, 1.5], [2.124, 2.124, 3.048], [2.124, 6.372, 3.048], [0.0, 6.372, 4.501], [0.0, 2.124, 4.501], [0.0, 0.0, 5.954], [0.0, 4.248, 5.954], [2.124, 4.248, 7.501], [-2.124, 4.248, 7.501], [2.116, 2.125, 9.01], [2.116, 6.373, 9.01], [-0.003, 2.068, 10.503], [-0.003, 6.316, 10.504], [-0.109, 4.173, 11.936], [4.138, 4.174, 11.935], [-2.19, 4.816, 13.498], [2.057, 4.816, 13.498], [0.536, 2.519, 15.212], [0.532, 6.769, 15.212], [-1.728, 4.565, 15.492], [2.52, 4.564, 15.492], [-0.416, 4.593, 16.728], [3.831, 4.593, 16.729], [2.559, 5.856, 16.745], [-1.688, 5.856, 16.746], [-1.686, 3.307, 16.744], [2.561, 3.307, 16.746], [1.284, 4.592, 16.76], [-2.964, 4.592, 16.76], [-1.689, 4.577, 17.949], [2.557, 4.579, 17.95], [0.151, 6.576, 18.885], [0.152, 2.328, 18.885], [-1.721, 4.529, 19.572], [2.526, 4.53, 19.573], [-3.009, 4.523, 20.785], [1.238, 4.524, 20.786], [-1.743, 5.79, 20.815], [2.505, 5.791, 20.815], [-1.744, 3.239, 20.774], [2.503, 3.239, 20.774], [-0.457, 4.523, 20.805], [-0.456, 0.274, 20.804], [-1.74, 4.487, 22.024], [2.509, 4.487, 22.022], [0.388, 6.837, 22.634], [0.388, 2.59, 22.634]]}, "structure_relaxed_in_r2scan": {"lattice_angstrom": [[4.247, 4.248, 0.0], [-4.247, 4.248, 0.0], [-2.472, 2.732, 41.546]], "species": ["B", "B", "B", "B", "B", "B", "B", "B", "B", "B", "B", "B", "Gd", "Gd", "P", "P", "In", "In", "As", "As", "In", "In", "P", "P", "In", "In", "As", "As", "In", "In", "P", "P", "In", "In", "As", "As", "In", "In", "P", "P", "In", "In", "As", "As", "In", "In", "P", "P", "In", "In", "As", "As", "Gd", "Gd", "B", "B", "B", "B", "B", "B", "B", "B", "B", "B", "B", "B", "Gd", "Gd", "B", "B", "B", "B", "B", "B", "B", "B", "B", "B", "B", "B", "Gd", "Gd"], "cartesian_positions_angstrom": [[0.378, 2.091, -17.901], [0.379, 6.339, -17.902], [0.397, 5.061, -16.676], [0.397, 0.813, -16.676], [-0.895, 6.34, -16.675], [1.666, 2.09, -16.702], [1.666, 6.338, -16.702], [-0.895, 2.092, -16.674], [0.397, 7.619, -16.678], [0.397, 3.372, -16.678], [0.382, 6.344, -15.41], [0.383, 2.095, -15.41], [2.547, 4.232, -15.056], [-1.7, 4.233, -15.056], [0.756, 2.123, -13.539], [0.755, 6.371, -13.539], [-0.009, 8.501, -12.099], [-0.009, 4.253, -12.099], [2.107, 4.244, -10.5], [-2.14, 4.244, -10.5], [2.125, 2.12, -8.943], [2.125, 6.368, -8.942], [0.0, 6.372, -7.501], [0.0, 2.124, -7.501], [0.0, 0.0, -6.048], [0.0, 4.248, -6.048], [2.124, 4.248, -4.501], [-2.124, 4.248, -4.501], [2.124, 2.124, -2.952], [2.124, 6.372, -2.952], [0.0, 6.372, -1.5], [0.0, 2.124, -1.5], [0.0, 0.0, -0.047], [0.0, 4.248, -0.047], [2.124, 4.248, 1.5], [-2.124, 4.248, 1.5], [2.124, 2.124, 3.048], [2.124, 6.372, 3.048], [0.0, 6.372, 4.501], [0.0, 2.124, 4.501], [0.0, 0.0, 5.954], [0.0, 4.248, 5.954], [2.124, 4.248, 7.501], [-2.124, 4.248, 7.501], [2.12, 2.126, 9.043], [2.12, 6.374, 9.042], [-0.003, 2.093, 10.498], [-0.003, 6.34, 10.498], [-0.002, 4.214, 12.016], [4.246, 4.214, 12.016], [-2.127, 5.229, 13.474], [2.12, 5.229, 13.474], [-0.015, 2.785, 15.085], [-0.015, 7.033, 15.085], [-2.136, 4.842, 15.458], [2.111, 4.842, 15.458], [-0.86, 4.867, 16.721], [3.387, 4.867, 16.721], [2.11, 6.131, 16.735], [-2.137, 6.131, 16.735], [-2.138, 3.572, 16.72], [2.109, 3.572, 16.72], [0.829, 4.866, 16.723], [-3.418, 4.866, 16.723], [-2.143, 4.845, 17.942], [2.104, 4.845, 17.943], [0.034, 6.972, 18.63], [0.033, 2.725, 18.63], [-2.132, 4.826, 19.573], [2.116, 4.826, 19.574], [-3.397, 4.823, 20.798], [0.85, 4.823, 20.798], [-2.127, 6.09, 20.793], [2.12, 6.091, 20.793], [-2.127, 3.554, 20.79], [2.121, 3.553, 20.79], [-0.861, 4.823, 20.789], [-0.86, 0.575, 20.789], [-2.125, 4.82, 22.014], [2.123, 4.819, 22.013], [0.012, 6.914, 22.976], [0.012, 2.663, 22.975]]}}, {"contact_face": "(100)", "contact_strains_percent": [3.8, 3.7], "area_angstrom2": 90.2, "formula": "As26B90Gd21In45P25", "electron_barrier_eV": -0.32, "hole_barrier_eV": 1.07, "interface_energy_J_per_m2": 0.39, "rough_electron_barriers_at_the_semiconductors_upper_and_lower_faces_from_the_field_in_its_middle_eV": [-0.1, -0.53], "k_mesh": [4, 4, 1], "largest_force_eV_per_angstrom": 0.43, "relaxation_settled": false, "thickest_mixed_layer_angstrom": 1.8, "contact_atoms": 111, "contact_atoms_over_3.6_angstrom_from_the_semiconductors": 57, "structure_from_the_learned_potential": {"lattice_angstrom": [[-8.495, 4.248, 0.0], [-4.247, -8.496, 0.0], [-5.612, -1.096, 42.251]], "species": ["B", "B", "B", "B", "B", "B", "B", "B", "B", "B", "B", "B", "B", "B", "B", "B", "B", "B", "B", "B", "B", "B", "B", "B", "B", "B", "B", "B", "B", "B", "Gd", "Gd", "Gd", "Gd", "Gd", "P", "P", "As", "P", "P", "In", "Gd", "In", "In", "In", "In", "As", "As", "As", "As", "As", "In", "In", "In", "In", "In", "P", "P", "P", "P", "P", "In", "In", "In", "In", "In", "As", "As", "As", "As", "As", "In", "In", "In", "In", "In", "P", "P", "P", "P", "P", "In", "In", "In", "In", "In", "As", "As", "As", "As", "As", "In", "In", "In", "In", "In", "P", "P", "P", "P", "P", "In", "In", "In", "In", "In", "As", "As", "As", "As", "As", "In", "In", "In", "In", "In", "P", "P", "P", "P", "P", "In", "In", "In", "In", "In", "As", "As", "As", "As", "As", "P", "Gd", "Gd", "Gd", "Gd", "Gd", "B", "B", "B", "B", "B", "B", "B", "B", "B", "B", "B", "B", "B", "B", "B", "B", "B", "B", "B", "B", "B", "B", "B", "B", "B", "B", "B", "B", "B", "B", "Gd", "Gd", "Gd", "Gd", "Gd", "B", "B", "B", "B", "B", "B", "B", "B", "B", "B", "B", "B", "B", "B", "B", "B", "B", "B", "B", "B", "B", "B", "B", "B", "B", "B", "B", "B", "B", "B", "Gd", "Gd", "Gd", "Gd", "Gd"], "cartesian_positions_angstrom": [[-5.743, 1.102, -18.308], [-6.569, -4.808, -18.281], [-12.536, -4.03, -18.24], [-9.182, -1.421, -18.163], [-3.122, -2.35, -18.164], [-4.706, 1.859, -17.155], [-7.612, -5.628, -17.15], [-5.842, -5.893, -17.12], [-4.958, 0.066, -17.132], [-3.953, -1.297, -17.069], [-8.122, -0.669, -17.04], [-6.751, 0.331, -17.104], [-6.466, 2.129, -17.089], [-4.82, -7.257, -17.069], [-11.518, -3.238, -17.038], [-5.586, -4.097, -17.033], [-7.496, 3.476, -17.045], [-7.356, -3.829, -17.031], [-4.223, -3.079, -16.997], [-8.38, -2.454, -16.981], [-10.154, -2.202, -16.928], [-0.802, -0.556, -16.954], [-2.179, -1.57, -16.895], [-9.9, -0.421, -16.868], [-2.449, -3.323, -16.839], [-6.631, -4.938, -15.834], [-5.661, 1.092, -15.841], [-12.504, -3.995, -15.792], [-3.322, -2.242, -15.686], [-9.048, -1.418, -15.68], [-6.15, -1.762, -15.47], [-2.951, 0.699, -15.482], [-3.867, -5.366, -15.368], [-8.347, 1.426, -15.331], [-9.465, -4.6, -15.319], [-11.96, -3.683, -14.014], [-5.692, 1.478, -13.977], [-6.47, -5.527, -13.913], [-8.386, -1.359, -13.831], [-3.883, -2.066, -13.809], [-4.219, -4.28, -12.355], [-10.511, -2.23, -12.295], [-8.213, -4.223, -12.314], [-4.317, 0.008, -12.225], [-8.469, 0.664, -12.028], [-8.571, 3.508, -11.975], [-2.194, 0.056, -10.625], [-10.606, 0.002, -10.512], [-6.375, -0.041, -10.566], [-6.228, -4.154, -10.566], [-10.614, -4.356, -10.477], [-6.352, 2.026, -8.904], [-10.627, -2.165, -8.881], [-6.359, -6.3, -9.003], [-6.372, -2.125, -8.942], [-2.152, -2.054, -8.952], [-8.495, -6.372, -7.501], [-8.495, -2.124, -7.501], [-4.247, -6.372, -7.501], [-4.247, -2.124, -7.501], [-8.495, 2.124, -7.501], [-8.495, -4.248, -6.048], [-8.495, 0.0, -6.048], [-4.247, -4.248, -6.048], [-4.247, 0.0, -6.048], [0.0, 0.0, -6.048], [-10.618, -4.248, -4.501], [-10.618, 0.0, -4.501], [-6.371, -4.248, -4.501], [-6.371, 0.0, -4.501], [-2.124, 0.0, -4.501], [-6.371, 2.124, -2.952], [-10.618, -2.124, -2.952], [-6.371, -6.372, -2.952], [-6.371, -2.124, -2.952], [-2.124, -2.124, -2.952], [-8.495, -6.372, -1.5], [-8.495, -2.124, -1.5], [-4.247, -6.372, -1.5], [-4.247, -2.124, -1.5], [-8.495, 2.124, -1.5], [-8.495, -4.248, -0.047], [-8.495, 0.0, -0.047], [-4.247, -4.248, -0.047], [-4.247, 0.0, -0.047], [0.0, 0.0, -0.047], [-10.618, -4.248, 1.5], [-10.618, 0.0, 1.5], [-6.371, -4.248, 1.5], [-6.371, 0.0, 1.5], [-2.124, 0.0, 1.5], [-6.371, 2.124, 3.048], [-10.618, -2.124, 3.048], [-6.371, -6.372, 3.048], [-6.371, -2.124, 3.048], [-2.124, -2.124, 3.048], [-8.495, -6.372, 4.501], [-8.495, -2.124, 4.501], [-4.247, -6.372, 4.501], [-4.247, -2.124, 4.501], [-8.495, 2.124, 4.501], [-8.495, -4.248, 5.954], [-8.495, 0.0, 5.954], [-4.247, -4.248, 5.954], [-4.247, 0.0, 5.954], [0.0, 0.0, 5.954], [-10.618, -4.248, 7.501], [-10.618, 0.0, 7.501], [-6.371, -4.248, 7.501], [-6.371, 0.0, 7.501], [-2.124, 0.0, 7.501], [-6.351, 2.128, 9.035], [-10.586, -2.111, 9.071], [-6.391, -6.398, 9.099], [-6.41, -2.107, 9.001], [-2.135, -2.135, 9.014], [-4.279, -2.205, 10.413], [-8.5, 1.974, 10.432], [-8.461, -2.013, 10.521], [-4.196, -6.391, 10.572], [-8.552, -6.273, 10.61], [-4.375, -0.072, 11.779], [-8.417, 4.092, 11.804], [-7.821, -4.058, 11.965], [-4.842, -4.257, 11.954], [-8.55, 0.037, 12.244], [-2.148, -0.052, 13.117], [-2.832, -3.784, 13.826], [-5.86, -1.116, 13.873], [-7.306, 2.573, 13.883], [-6.59, -6.312, 14.014], [-9.165, -3.114, 14.044], [-8.389, -0.56, 15.312], [-5.679, -3.686, 15.319], [-11.592, -3.146, 15.44], [-4.944, 2.3, 15.486], [-2.532, -1.363, 15.533], [-2.897, -4.252, 15.813], [-5.413, -0.814, 15.838], [-7.907, 2.595, 15.836], [-8.788, -3.415, 15.888], [-6.294, -6.73, 15.953], [-8.968, 1.783, 17.05], [-8.72, 3.574, 17.082], [-10.591, -1.02, 17.062], [-5.493, -7.798, 17.118], [-1.841, -3.501, 17.058], [-3.878, -5.021, 17.084], [-4.398, -0.061, 17.102], [-6.424, -1.594, 17.11], [-7.193, 1.548, 17.1], [-7.78, -2.614, 17.122], [-6.169, 0.187, 17.1], [-9.558, -2.371, 17.138], [-4.65, -1.859, 17.125], [-8.008, -4.386, 17.174], [-5.231, -6.031, 17.157], [-3.03, 0.959, 17.18], [-3.627, -3.234, 17.126], [-9.813, -4.16, 17.205], [-6.931, 3.316, 17.18], [-6.988, -5.746, 17.224], [-2.83, -4.26, 18.285], [-7.986, 2.538, 18.306], [-5.407, -0.821, 18.312], [-8.772, -3.348, 18.366], [-6.216, -6.801, 18.385], [-4.672, 2.295, 19.27], [-8.088, -0.236, 19.165], [-11.471, -2.801, 19.178], [-2.168, -1.063, 19.269], [-5.551, -3.677, 19.142], [-6.204, -6.791, 20.01], [-5.366, -0.814, 19.939], [-8.742, -3.365, 19.991], [-7.938, 2.574, 19.931], [-2.802, -4.251, 19.912], [-6.96, -5.751, 21.21], [-6.117, 0.2, 21.164], [-9.495, -2.354, 21.216], [-8.664, 3.608, 21.164], [-3.568, -3.205, 21.116], [-2.992, 0.952, 21.219], [-6.382, -1.596, 21.154], [-9.767, -4.145, 21.196], [-8.938, 1.809, 21.158], [-3.834, -5.004, 21.139], [-5.194, -6.018, 21.218], [-4.348, -0.068, 21.182], [-7.729, -2.617, 21.203], [-6.889, 3.34, 21.143], [-1.796, -3.464, 21.137], [-5.438, -7.784, 21.234], [-4.589, -1.841, 21.143], [-7.972, -4.392, 21.2], [-7.138, 1.567, 21.15], [-10.522, -0.995, 21.155], [-6.243, -6.768, 22.453], [-5.379, -0.853, 22.38], [-8.718, -3.404, 22.444], [-7.907, 2.59, 22.358], [-2.83, -4.224, 22.335], [-4.697, 2.328, 23.224], [-8.137, -0.237, 23.056], [-11.507, -2.837, 23.066], [-2.15, -1.103, 23.158], [-5.522, -3.657, 23.108]]}, "structure_relaxed_in_r2scan": {"lattice_angstrom": [[-8.495, 4.248, 0.0], [-4.247, -8.496, 0.0], [-5.444, -1.104, 42.483]], "species": ["B", "B", "B", "B", "B", "B", "B", "B", "B", "B", "B", "B", "B", "B", "B", "B", "B", "B", "B", "B", "B", "B", "B", "B", "B", "B", "B", "B", "B", "B", "Gd", "Gd", "Gd", "Gd", "Gd", "P", "P", "As", "P", "P", "In", "Gd", "In", "In", "In", "In", "As", "As", "As", "As", "As", "In", "In", "In", "In", "In", "P", "P", "P", "P", "P", "In", "In", "In", "In", "In", "As", "As", "As", "As", "As", "In", "In", "In", "In", "In", "P", "P", "P", "P", "P", "In", "In", "In", "In", "In", "As", "As", "As", "As", "As", "In", "In", "In", "In", "In", "P", "P", "P", "P", "P", "In", "In", "In", "In", "In", "As", "As", "As", "As", "As", "In", "In", "In", "In", "In", "P", "P", "P", "P", "P", "In", "In", "In", "In", "In", "As", "As", "As", "As", "As", "P", "Gd", "Gd", "Gd", "Gd", "Gd", "B", "B", "B", "B", "B", "B", "B", "B", "B", "B", "B", "B", "B", "B", "B", "B", "B", "B", "B", "B", "B", "B", "B", "B", "B", "B", "B", "B", "B", "B", "Gd", "Gd", "Gd", "Gd", "Gd", "B", "B", "B", "B", "B", "B", "B", "B", "B", "B", "B", "B", "B", "B", "B", "B", "B", "B", "B", "B", "B", "B", "B", "B", "B", "B", "B", "B", "B", "B", "Gd", "Gd", "Gd", "Gd", "Gd"], "cartesian_positions_angstrom": [[-5.776, 1.154, -18.386], [-6.605, -4.744, -18.374], [-12.565, -3.954, -18.334], [-9.203, -1.396, -18.27], [-3.18, -2.284, -18.302], [-4.72, 1.914, -17.212], [-7.621, -5.574, -17.222], [-5.859, -5.829, -17.202], [-4.996, 0.114, -17.198], [-3.984, -1.241, -17.158], [-8.14, -0.615, -17.114], [-6.794, 0.4, -17.162], [-6.505, 2.189, -17.145], [-4.847, -7.186, -17.149], [-11.528, -3.18, -17.112], [-5.598, -4.029, -17.126], [-7.524, 3.541, -17.133], [-7.376, -3.777, -17.096], [-4.241, -3.021, -17.092], [-8.391, -2.404, -17.042], [-10.174, -2.153, -17.019], [-0.826, -0.487, -17.065], [-2.191, -1.504, -17.057], [-9.924, -0.378, -16.999], [-2.462, -3.27, -17.004], [-6.627, -4.872, -15.915], [-5.697, 1.145, -15.909], [-12.543, -3.931, -15.876], [-3.291, -2.2, -15.811], [-9.08, -1.341, -15.776], [-6.157, -1.642, -15.461], [-2.934, 0.73, -15.48], [-3.83, -5.341, -15.415], [-8.385, 1.687, -15.154], [-9.422, -4.623, -15.314], [-11.976, -3.857, -14.064], [-5.726, 1.352, -14.03], [-6.477, -5.391, -13.985], [-8.53, -1.209, -13.926], [-3.209, -2.057, -13.906], [-4.14, -4.229, -12.426], [-10.526, -2.276, -12.314], [-8.165, -4.127, -12.319], [-4.304, -0.15, -12.373], [-8.458, 0.654, -11.984], [-8.589, 3.495, -11.893], [-2.259, 0.023, -10.63], [-10.6, -0.009, -10.478], [-6.324, -0.077, -10.604], [-6.164, -4.186, -10.587], [-10.637, -4.358, -10.444], [-6.346, 1.993, -8.94], [-10.63, -2.181, -8.891], [-6.357, -6.343, -9.026], [-6.372, -2.143, -8.968], [-2.154, -2.057, -8.962], [-8.495, -6.372, -7.501], [-8.495, -2.124, -7.501], [-4.247, -6.372, -7.501], [-4.247, -2.124, -7.501], [-8.495, 2.124, -7.501], [-8.495, -4.248, -6.048], [-8.495, 0.0, -6.048], [-4.247, -4.248, -6.048], [-4.247, 0.0, -6.048], [0.0, 0.0, -6.048], [-10.618, -4.248, -4.501], [-10.618, 0.0, -4.501], [-6.371, -4.248, -4.501], [-6.371, 0.0, -4.501], [-2.124, 0.0, -4.501], [-6.371, 2.124, -2.952], [-10.618, -2.124, -2.952], [-6.371, -6.372, -2.952], [-6.371, -2.124, -2.952], [-2.124, -2.124, -2.952], [-8.495, -6.372, -1.5], [-8.495, -2.124, -1.5], [-4.247, -6.372, -1.5], [-4.247, -2.124, -1.5], [-8.495, 2.124, -1.5], [-8.495, -4.248, -0.047], [-8.495, 0.0, -0.047], [-4.247, -4.248, -0.047], [-4.247, 0.0, -0.047], [0.0, 0.0, -0.047], [-10.618, -4.248, 1.5], [-10.618, 0.0, 1.5], [-6.371, -4.248, 1.5], [-6.371, 0.0, 1.5], [-2.124, 0.0, 1.5], [-6.371, 2.124, 3.048], [-10.618, -2.124, 3.048], [-6.371, -6.372, 3.048], [-6.371, -2.124, 3.048], [-2.124, -2.124, 3.048], [-8.495, -6.372, 4.501], [-8.495, -2.124, 4.501], [-4.247, -6.372, 4.501], [-4.247, -2.124, 4.501], [-8.495, 2.124, 4.501], [-8.495, -4.248, 5.954], [-8.495, 0.0, 5.954], [-4.247, -4.248, 5.954], [-4.247, 0.0, 5.954], [0.0, 0.0, 5.954], [-10.618, -4.248, 7.501], [-10.618, 0.0, 7.501], [-6.371, -4.248, 7.501], [-6.371, 0.0, 7.501], [-2.124, 0.0, 7.501], [-6.33, 2.132, 9.033], [-10.58, -2.115, 9.072], [-6.361, -6.397, 9.11], [-6.394, -2.111, 9.014], [-2.127, -2.131, 9.028], [-4.273, -2.203, 10.434], [-8.473, 2.0, 10.411], [-8.458, -2.055, 10.51], [-4.178, -6.361, 10.578], [-8.528, -6.27, 10.604], [-4.306, -0.049, 11.776], [-8.396, 4.114, 11.802], [-7.803, -4.089, 11.963], [-4.814, -4.238, 12.018], [-8.514, 0.018, 12.172], [-2.112, -0.08, 13.083], [-2.79, -3.839, 13.888], [-5.775, -0.895, 13.92], [-7.302, 2.677, 13.937], [-6.475, -6.379, 14.056], [-8.979, -2.997, 14.074], [-8.407, -0.279, 15.201], [-6.113, -3.534, 15.099], [-11.614, -3.043, 15.446], [-4.934, 2.147, 15.499], [-2.537, -1.349, 15.552], [-2.88, -4.22, 15.884], [-5.372, -0.772, 15.91], [-7.89, 2.634, 15.881], [-8.812, -3.399, 15.928], [-6.263, -6.783, 16.002], [-8.967, 1.816, 17.136], [-8.696, 3.594, 17.155], [-10.569, -1.005, 17.136], [-5.464, -7.789, 17.193], [-1.831, -3.46, 17.13], [-3.848, -5.004, 17.154], [-4.368, -0.055, 17.202], [-6.421, -1.569, 17.159], [-7.183, 1.565, 17.151], [-7.768, -2.592, 17.159], [-6.166, 0.201, 17.184], [-9.547, -2.356, 17.19], [-4.656, -1.861, 17.182], [-7.994, -4.388, 17.174], [-5.2, -6.021, 17.184], [-3.003, 0.958, 17.27], [-3.632, -3.23, 17.195], [-9.797, -4.149, 17.238], [-6.91, 3.338, 17.22], [-6.977, -5.756, 17.224], [-2.818, -4.24, 18.38], [-7.959, 2.563, 18.393], [-5.397, -0.825, 18.407], [-8.746, -3.354, 18.415], [-6.188, -6.763, 18.453], [-5.134, 2.056, 19.212], [-8.456, -0.4, 19.009], [-11.87, -3.07, 19.171], [-2.594, -1.382, 19.206], [-5.974, -3.897, 19.107], [-6.137, -6.738, 20.097], [-5.334, -0.82, 20.05], [-8.688, -3.347, 20.062], [-7.895, 2.589, 20.031], [-2.758, -4.221, 20.025], [-6.899, -5.724, 21.309], [-6.079, 0.21, 21.273], [-9.44, -2.339, 21.293], [-8.614, 3.624, 21.282], [-3.504, -3.184, 21.254], [-2.925, 0.994, 21.306], [-6.313, -1.569, 21.299], [-9.7, -4.122, 21.283], [-8.869, 1.846, 21.278], [-3.752, -4.967, 21.277], [-5.118, -5.98, 21.323], [-4.287, -0.021, 21.267], [-7.663, -2.594, 21.289], [-6.827, 3.367, 21.233], [-1.728, -3.426, 21.241], [-5.386, -7.76, 21.321], [-4.533, -1.812, 21.272], [-7.924, -4.371, 21.282], [-7.099, 1.576, 21.254], [-10.47, -0.967, 21.255], [-6.163, -6.752, 22.559], [-5.298, -0.806, 22.507], [-8.665, -3.37, 22.527], [-7.834, 2.625, 22.477], [-2.739, -4.19, 22.467], [-5.067, 2.136, 23.198], [-8.461, -0.432, 23.31], [-11.846, -2.98, 23.377], [-2.509, -1.14, 23.313], [-5.818, -3.93, 23.453]]}}], "notes_on_the_results": {"notes": ["in cells 1 and 2 the two interfaces together are rich in the semiconductor's anions, as the search could choose among a face's endings and add atoms; a real contact with fewer to draw on could have another barrier", "the relaxation of cell 2 stopped before it had settled, so those values aren't a fully relaxed interface's", "at electron barriers under 0.10 eV the Fermi level is inside r²SCAN's own conduction band, whose electrons may hold the barrier up", "in 1 of its 2 cells the two crystals have mixed, so the interface isn't abrupt: the barrier there is that of the mixed layer found, and not of the contact's own crystal and face, and the interface energy includes the heat of that reaction, as far as this thin cell and short search let it go", "the search could add or remove atoms at the chemical potentials given, as if from a reservoir, and the interface energy includes what that gained; had the two crystals been their only source, with pure elements left over or the alloy's proportions shifted, the same cells would give 1.34 J/m², or less if those elements reacted in turn", "along (001) this ordered alloy is a stack of pure planes, and the search tried only three of each face's four endings, so which parent compound's layer meets the contact, and a surplus of up to a plane, may come from that limit or from only a slight preference"]}, "run_times": ["structure search with the learned potential PET-MAD, 3 runs (82 to 207 atoms): 321 to 1,093 s each on 16 vCPUs (AMD EPYC, Intel Xeon).", "r²SCAN relaxation in our DFT code, 2 runs (82 to 207 atoms): 441 to 4,269 s each on 16 vCPUs (AMD EPYC, Intel Xeon).", "r²SCAN single point in our DFT code (82 atoms): 229 s on 16 vCPUs (Intel Xeon).", "r²SCAN single point in our DFT code (207 atoms): 701 s on 60 vCPUs (AMD EPYC)."]}